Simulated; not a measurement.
{"formula": "BaCu(CO3)F2", "space_group": "P6_3/m", "property": "lattice thermal conductivity", "of": {"temperature_K": 600}, "method": {"name": "the phonons' Boltzmann equation with three-phonon, four-phonon and isotope scattering but none by spins, and wave-like tunnelling between branches, on forces from r²SCAN", "program": "The DFT code, phono3py 4.13 and FourPhonon 1.3, with our own scripts for the force constants", "known_error": "In our tests near 300 K, some in PBEsol, crystals that were too anharmonic for this method or had imaginary modes came out at 0.3 to 4 times the measured value."}, "notes": ["The crystal is taken as perfectly ordered, and any mixing of its elements on one kind of site, as in a solid solution, would usually lower the conductivity, and greatly if their masses differ widely.", "The forces are those of the ferromagnetic state that was calculated, at 0 K. Heat that the spins carry is left out, and so is their scattering of phonons. That scattering would lower the lattice's part, above all where the spins are disordered. In our test at 300 K, MnF₂, MnO and MnTe, and NiO and Fe₂O₃ with a U, came out at 0.7 to 1.4 times their measured conductivities, but Cr₂O₃ at 3.4 times.", "Wavevectors q are in the reciprocal axes of the conventional cell.", "The remaining notes are on the crystal's structure and ground state.", "r²SCAN can choose the wrong magnetic order, or give one to a crystal that really has none."], "caution": "Some of these results are doubtful; see the notes after them.", "values": {"conductivity_W_per_m_K": null}, "structure": {"cell": {"a": 4.913, "c": 9.475}, "sites": [["Ba", "2b", 0, 0, 0], ["Cu", "2c", "1/3", "2/3", 0.25], ["C", "2d", "2/3", "1/3", 0.25], ["O", "6h", 0.3805, 0.1075, 0.25], ["F", "4f", "1/3", "2/3", 0.0502]], "relaxed_in": "r²SCAN", "starting_structure": "a calculated one from the Open Quantum Materials Database"}, "ground_state": {"method": "r²SCAN", "program": "dft", "energy_above_hull_meV_per_atom": 8, "magnetic_order": "ferromagnetic", "kind_of_order_is_decided_in_this_method": false}, "notes_on_the_results": {"notes": ["The conductivity isn't settled, since at 600 K the calculated widths of its phonons are on average 9.7% of their frequencies, and we trust this perturbation theory only up to 8%. Without four-phonon scattering, whose calculated rates are unsure once they are so high, the mean width would be 6.0%. The fitted force constants give no imaginary phonon.", "The solution itself came to 1.15 W/(m K), as a mean over directions. That and the figures below may be far off, and count as no values. In our tests, crystals that were too anharmonic mostly came out at 0.4 to 0.9 times their measured conductivities, but CuI at 4 times. The force constants were fitted to the forces in 84 randomly displaced supercells, with Born charges found by perturbation theory with PBEsol+U, on the crystal as relaxed in that, with a U of 7 eV on Cu.", "By direction, the solution came to 1.11 W/(m K) in the plane of a and b, and 1.23 along c.", "The heat capacity is 2.95 MJ/(m³ K). In displacements as large as classical thermal motion's, the cubic forces are 22% of the harmonic ones. The strongest bonds set that figure, which says little of a loosely held atom. Over all the modes, most of which carry little heat, the phonons' widths are on average 9.7% of their frequencies, and would be 6.0% without four-phonon scattering. Four-phonon collisions make 22% of the scattering of those that carry the heat.", "Half of the heat is carried by phonons below 52 cm⁻¹, and nine tenths below 246, in a spectrum that reaches 1503 and whose widest gap runs from 1094 to 1418. Half is carried by free paths of over 7.1 nm, in modes that hold 0.69% of the heat capacity. Half is carried by phonons that are faster than 2.4 km/s, and half by those that live longer than 2.6 ps. These medians follow whichever modes still carry the heat, so more scattering can raise them.", "By frequency, in steps of 50 cm⁻¹ from zero, the shares of the heat are 46, 34, 5, 1, 5, 3, 0, 0 and 1%, with 5% above 450. By branch, counted from the lowest at each wavevector, the first 6 carry 17, 26, 22, 3, 9 and 2%, and the other 42 together 21%.", "These are the 8 modes with the largest shares of the heat on this mesh of 405 wavevectors, each with its number of equivalent wavevectors, its frequency, speed and lifetime, and their joint share: branch 3 at q = (1/9, 0, 0), ×6, 44 cm⁻¹, 4.7 km/s, 4.0 ps, 6.5%; branch 3 at q = (1/9, 0, 1/5), ×12, 53 cm⁻¹, 4.3 km/s, 2.7 ps, 6.3%; branch 3 at q = (0, 0, 1/5), ×2, 31 cm⁻¹, 4.4 km/s, 14 ps, 5.6%; branch 2 at q = (1/9, 0, 0), ×6, 23 cm⁻¹, 2.6 km/s, 11 ps, 5.4%; branch 2 at q = (1/9, 0, 1/5), ×12, 30 cm⁻¹, 2.5 km/s, 5.6 ps, 4.2%; branch 5 at q = (1/9, 0, 2/5), ×12, 72 cm⁻¹, 3.7 km/s, 2.3 ps, 3.1%; branch 1 at q = (1/9, 0, 1/5), ×12, 28 cm⁻¹, 2.4 km/s, 4.3 ps, 3.0%; branch 1 at q = (0, 0, 1/5), ×2, 19 cm⁻¹, 2.6 km/s, 20 ps, 2.8%. The modes nearest Γ also stand for the longer waves that the mesh misses, so their shares, and those of the lowest frequencies, depend on the mesh. The four-phonon rates are sampled at random, so the lifetime and share of a mode that is scattered mostly that way can be far off.", "It would be 32% higher without four-phonon scattering, 1% higher with one isotope of each element, and the same by relaxation times, which treat every collision as resisting the flow. Tunnelling between modes gives 31% of it, or 0.36 W/(m K), which is left out of the shares of the heat above. Our own correction for the longest sound waves, which phono3py's mesh samples poorly, gives 11% of the conductivity. In grains of 100 nm, whose walls scatter every phonon, it is 1.05 W/(m K), or 91% as much. That includes 0.36 W/(m K) of tunnelling, which was calculated again with the walls' scattering added to the modes' widths. Of the heat in those grains, tunnelling aside, half is carried below 55 cm⁻¹ and nine tenths below 252, and the lowest three branches carry 61%. With tunnelling, the conductivity within such a grain is 1.04 W/(m K) along a, 1.04 along b and 1.08 along c. Tunnelling isn't calculated again for the mean values without four-phonon scattering and with one isotope of each element, but is held at 0.36 W/(m K).", "By the fitted force constants, the lowest optical mode at Γ is 70 cm⁻¹, moving the atoms mostly perpendicular to c, with 95% of its kinetic energy on Ba; and the lowest mode of the waves that double the cell, at A, is 45 cm⁻¹, moving the atoms mostly perpendicular to c, with 55% of its kinetic energy on Ba, 17% on Cu, 13% on O and 11% on F. A mode can be low because its atoms are heavy, so these shares needn't show which atom is held most loosely.", "At 600 K its phonons are strongly damped. Heat then also shifts their frequencies, which is left out, and can change the value by a third or more.", "A separate calculation of its harmonic spectrum, by frozen waves, found no imaginary mode at its own wavevectors.", "The remaining notes are on the crystal's structure and ground state.", "The crystal lies 8 meV per atom above another structure of this formula, a measured one (COD 1000394) in space group Pbcm.", "The magnetic order is undecided, since the lowest states are too close to rank with confidence.", "Without a U, the gap in r²SCAN of a compound with moments on an open d shell can be several times too narrow."]}, "run_times": {"this_property": ["Drawing of randomly displaced supercells: 2 s on 4 vCPUs (AMD EPYC).", "r²SCAN single point, 88 runs (spin-polarised): from 11 s (48 atoms, 2×2×2 k-mesh) to 59 s (80 atoms, 2×2×2 k-mesh) on 16 vCPUs, summing to 38 min.", "PBEsol+U single point, 5 runs (16 atoms, spin-polarised): from 8 s (75 k-points) to 19 s (256 k-points) on 4 vCPUs (AMD EPYC), summing to 55 s.", "PBEsol+U search for the lowest filling of the orbitals, 2 runs (16 atoms, 18 k-points, spin-polarised, light settings): 7 s each on 4 vCPUs (AMD EPYC).", "PBEsol+U relaxation (16 atoms, 75 k-points, spin-polarised, 6 steps): 23 s on 4 vCPUs (AMD EPYC).", "PBEsol+U single point with band energies, 2 runs (16 atoms, 256 k-points, spin-polarised): 14 s (bands at 25 k-points) and 20 s (bands at 68 k-points) on 16 vCPUs (AMD EPYC).", "PBEsol+U DFPT permittivity and Born charges with their ground state (16 atoms, 108 k-points, further k-points of its own for the field's response, spin-polarised): 21 s on 16 vCPUs (AMD EPYC).", "phono3py and FourPhonon, phonon Boltzmann transport with three-phonon scattering and randomly sampled four-phonon processes, after a fit of force constants to given forces (16 atoms, 405 three-phonon q-points): 2.5 min on 16 vCPUs (AMD EPYC).", "Together these used 11 vCPU-hours."]}}